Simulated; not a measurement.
{"formula": "La2Ni5B4", "space_group": "C2/m", "property": "relaxed structure and formation energy", "method": {"name": "r²SCAN", "program": "dft", "known_error": "On alloys and other crystals with few anions or none in our tests, it missed measured formation enthalpies by 0.05 eV per atom and volumes by 1.5% on average."}, "notes": ["A learned potential took the relaxation's first steps, and DFT finished it. No distortion of lower symmetry was looked for, except any that an order of spins or orbitals brings, so the crystal may be unstable against one.", "The hull is built from a list of measured and predicted phases of these elements, in the same method. Most of those were relaxed by a learned potential and then loosely by DFT, which in a few left the potential's cell as it was.", "In our tests the cohesive energies of 22 transition metals missed by 0.4 eV per atom on average, and a compound carries its elements' errors in proportion.", "The states at the Fermi level are averaged over about 0.1 eV.", "A label such as Ni1 counts that element's sites, in the structure's order.", "The formation energy is relative to double hcp La, ferromagnetic fcc Ni and α-rhombohedral B.", "Our list of phases has no other structure of this formula, so none was compared."], "structure": {"cell": {"a": 9.752, "b": 5.122, "c": 6.782, "beta": 124.88}, "sites": [["La", "4i", 0.2744, 0, 0.8527], ["Ni", "2a", 0, 0, 0], ["Ni", "8j", 0.0776, 0.2525, 0.3746], ["B", "4i", 0.2213, 0, 0.3404], ["B", "4i", 0.403, 0, 0.3646]], "relaxed_in": "r²SCAN", "before_relaxation": {"source": "a measured one from the Crystallography Open Database", "space_group": "C2/m", "cell": {"a": 9.786, "b": 5.158, "c": 6.789, "beta": 125.2}, "sites": [["La", "4i", 0.2741, 0, 0.8513], ["Ni", "2a", 0, 0, 0], ["Ni", "8j", 0.0743, 0.251, 0.3707], ["B", "4i", 0.222, 0, 0.341], ["B", "4i", 0.402, 0, 0.361]]}}, "values": {"formation_energy_eV_per_atom": -0.482, "energy_above_hull_meV_per_atom": 3, "cohesive_energy_eV_per_atom": 5.56, "band_gap_eV": 0.0, "states_at_fermi_level_per_eV_per_atom": 0.42, "unenhanced_sommerfeld_coefficient_mJ_per_K2_per_mol_of_atoms": 0.99, "density_g_per_cm3": 7.34, "volume_Å3_per_atom": 12.63, "magnetic_order": "none", "dimensions_of_bonding": 3, "is_polar": false, "nearest_neighbours_Å": {"B–B": 1.68, "Ni–B": 2.02, "La–B": 2.89}, "neighbours": {"La": "6 B at 2.89 to 3.21 Å, 11 Ni at 2.93 to 3.35 Å and 3 La (2 at 3.44 and 1 at 3.65 Å) [1 more B at 3.63 Å]", "Ni1": "2 B at 2.07 Å (180° apart), 4 Ni at 2.55 Å and 6 La (4 at 3.14 and 2 at 3.35 Å)", "Ni2": "4 B (1 at 2.02, 2 at 2.09 and 1 at 2.20 Å), 5 Ni at 2.54 to 2.85 Å and 4 La at 2.93 to 3.30 Å", "B1": "1 B at 1.68 Å, 5 Ni (2 at 2.02, 1 at 2.07 and 2 at 2.20 Å) and 2 La at 2.89 Å", "B2": "2 B at 1.68 and 1.73 Å (124° apart), 4 Ni at 2.09 Å and 3 La (1 at 2.94 and 2 at 2.97 Å)"}, "lowest_mixture_of_other_formulas": [{"formula": "LaNi3B", "space_group": "Imma", "share_of_atoms": 0.684, "formation_energy_eV_per_atom": -0.433, "structure_is_from": "the Materials Project"}, {"formula": "La2NiB10", "space_group": "Pbam", "share_of_atoms": 0.28, "formation_energy_eV_per_atom": -0.623, "structure_is_by_analogy": true}, {"formula": "LaNi12B6", "space_group": "Cmc2_1", "share_of_atoms": 0.036, "formation_energy_eV_per_atom": -0.407, "structure_is_from": "the Materials Project"}], "energy_above_that_mixture_meV_per_atom": 3}, "measured": ["Measured at an unlisted temperature: a = 9.786 Å, b = 5.158 Å, c = 6.789 Å and β = 125.20° (Inorganic Materials (USSR) 22, 1683, 1986; COD 1511757). The relaxed volume is 0.8% smaller. In the measured cell, the relaxed fractional coordinates put every atom within 0.03 Å of its measured place.", "Measured: volume 12.73 Å³/atom (diffraction).", "Measured: volume 13.41 Å³/atom (diffraction)."], "notes_on_the_results": {"notes": ["The relaxed crystal is itself among the listed phases, one from the Materials Project, and the Materials Project or the COD lists a sample in its space group.", "No lower state came from starting with parallel or opposed spins."]}, "run_times": {"relaxation_and_ground_state": ["r²SCAN single point, 2 runs (11 atoms): 12 s (280 k-points, light settings) and 28 s (72 k-points, spin-polarised) on 4 vCPUs (AMD EPYC).", "r²SCAN single point, 9 runs: from 10 s (11 atoms, 600 k-points) to 1.7 min (11 atoms, 280 k-points, spin-polarised, light settings) on 16 vCPUs, summing to 8.5 min.", "r²SCAN relaxation (11 atoms, 288 k-points, 7 steps): 2.0 min on 16 vCPUs (AMD EPYC).", "r²SCAN single point with band energies (11 atoms, 320 k-points, bands at 429 k-points): 15 s on 16 vCPUs (AMD EPYC).", "Together these used 2.9 vCPU-hours."]}}